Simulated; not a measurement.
{"subject": "Diffusion of one Pt adatom on Si(100)-(2×1), with one Cl on each dimer atom", "series": ["Adatoms on Si(100)-(2×1), with one Cl on each dimer atom, in which the adatom changes"], "substrate": "The cell has Cl₈H₁₆Si₅₆ and one adatom, in 10.87 × 10.87 Å at 90°, and is 26.4 Å high. The slab was cut from the bulk crystal, with 7 atomic layers and an H-capped back. The lowest 2 layers and their H are held. Its lattice constants are r²SCAN+rVV10's. The clean slab was relaxed in each semilocal method, also from one random shake, which found nothing lower by over 0.02 eV.", "method": {"r²SCAN+rVV10": "Plane-wave PAW in the DFT code, with a cutoff of 570 eV (the middle of a smooth one), 2 × 2 k-points shifted off Γ, Gaussian smearing of 0.01 eV extrapolated to zero, and a dipole correction. Spin is collinear, with a free moment. Each site and saddle is converged to 0.03 eV/Å on DFT's own forces, and each saddle's DFT curvature along its path is negative or nearly zero, unless a doubt says otherwise. Forces had an SCF tolerance of 1e-6 eV an atom, which is looser than the default. Each energy had the default, and the program's search for lower electronic states.", "rev-vdW-DF2": "Converged in the same way in the same cell, with a cutoff of 510 eV. r²SCAN+rVV10's points didn't give its barriers, so it had a search of its own, from those paths.", "PBEsol": "Converged in the same way in the same cell, with a cutoff of 510 eV. r²SCAN+rVV10's points didn't give its barriers, so it had a search of its own, from those paths.", "HSE06+D3(BJ)": "Single points on r²SCAN+rVV10's structures, at 510 eV, with the search for lower electronic states. D3 has its published weights, under which its coefficients can jump along a path, so the barriers are HSE06's without it. Only each route's highest saddle was repeated.", "search": "The learned potential PET-MAD-S v1.6.0, corrected to this case's 92 r²SCAN+rVV10 points, proposed the structures. From 14 unlike places it found 6 sites and traced 10 paths between sites. Exchange with the surface's atoms isn't covered. Every energy here is DFT's, but which sites a saddle joins, and the stability of each point in other directions, rest on that corrected potential. Two uncorrected potentials also relaxed starts on and between the surface's caps. DFT tried 4 proposals of theirs, which gave no site under the lowest until then. Further rounds let routes stop at minima beneath the surface that lie above the lowest site, but DFT converged no lower route, so the sites and routes are the earlier rounds'.", "left_out": "The energies have no zero-point or thermal part, and no spin–orbit coupling. The cell is neutral, and the surface has no defects but those named."}, "known_errors": ["Against 87 measured barriers on flat faces, mostly of metals, r²SCAN+rVV10's median error is 26% (0.08 eV), more often too high than too low, which misses our mark of 20%. Between cases that share an adatom or a substrate and differ by over 0.1 eV, it has the right order in 169 of 186 pairs, with a mean error of 47% of the mean difference. The measurements have errors too, and those of different laboratories sometimes differ severalfold. Only 9 of them aren't on metals (Ge(001), Si(001), TiO2(110), graphene), and there the median error is 31% (0.09 eV), or 26% in PBEsol.", "Against 26 measured adsorption energies of metal atoms, nearly all on metals, r²SCAN+rVV10's median error is 26% (0.53 eV; always guessing the measured median gives 15%), and it binds too strongly in 21. That misses our mark of 10%.", "A harder search from other starts, begun on another potential, was made for 19 random cases of this sort (4 slower ones, on the less symmetric faces above all, had not ended, and may do worse). It changed 1 of 18 barriers by over 0.03 eV (+0.12 eV), and 3 more had a value in only one of the searches. Rearranged structures are only met by chance, and it met one over 0.1 eV below the usual search's lowest in 4 of those cases. In one its lowest site was 0.1 eV (3%) lower.", "Thicker or wider slabs of this sort weren't tried with an adatom."], "meanings": "An adsorption energy is from the clean slab and the free atom, and is negative where the atom binds. A barrier for hopping is the highest saddle on the lowest route that was found from the adatom's lowest site to a copy of it, less that site's energy. A structure counts as rearranged, and not as a site, if an atom of the slab has left its place, or if the adatom lies over 2 Å below where it would touch the slab from above (by covalent radii). The capping Cl isn't counted in that height, so a site may lie between the caps or under them. At a site no such Cl has come off the slab.", "doubts": ["Some of these results are doubtful; see the notes after them."], "energies_eV": {"barrier for hopping, in the easiest direction": {"r²SCAN+rVV10": 0.284, "rev-vdW-DF2": 0.379, "PBEsol": 0.975, "HSE06": 0.343}, "barrier for hopping, in any other direction": {"r²SCAN+rVV10": 1.005, "rev-vdW-DF2": 0.954, "PBEsol": 0.975, "HSE06": 0.979}, "adsorption energy": {"r²SCAN+rVV10": -5.039, "rev-vdW-DF2": -4.876, "PBEsol": -5.523, "HSE06+D3(BJ)": -4.671}, "adsorption energy in the rearranged structure": {"r²SCAN+rVV10": -5.421}}, "agreement_between_methods": ["The barrier for hopping spans 0.691 eV among these 4 methods, or 140% of their mean size.", "The adsorption energy spans 0.852 eV among these 4 methods, or 17% of their mean size.", "They agree on the sign of each energy that more than one of them gives."], "routes_in_r²SCAN+rVV10": {"barrier for hopping, in the easiest direction": "The route runs along the dimer rows. On the corrected potential the route has 2 moves, of 2.3 and 1.5 Å, and advances by (-2.7, -2.7) Å.", "barrier for hopping, in any other direction": "The route runs across the dimer rows. On the corrected potential the route has 5 moves, of 1.4, 3.9, 0.0, 3.9 and 1.4 Å, and advances by (-5.4, 5.4) Å. A move of under 0.3 Å is the surface's own rearrangement, such as a dimer's flip."}, "sites_and_saddles_in_r²SCAN+rVV10": {"lowest site": {"nearest_neighbours_A": "2 Si at 2.25", "height_over_the_clean_slab's_outermost_atom_A": -0.77, "most_displaced_atom_of_the_slab": "Cl, by 1.31 Å, with its neighbours 1 Si at 2.06 Å", "adatom's_Bader_charge_e": -1.14, "adatom's_Hirshfeld_moment_muB": 0.0, "highest_filled_and_lowest_empty_level_at_the_sampled_k_points_from_the_vacuum_eV": {"r²SCAN+rVV10": [-5.99, -4.43], "HSE06+D3(BJ)": [-6.3, -4.3]}, "atoms_around_the_adatom_A": "Pt 0.00 0.00 0.00; Si 1.94 -0.35 -1.08; Si -0.35 1.94 -1.07; Cl -0.33 -2.77 0.76; Cl -2.79 -0.32 0.76; Si -0.97 -2.67 -1.25; Si -2.68 -0.97 -1.25; Si 0.83 -1.85 -2.49; Si -1.85 0.83 -2.49; Cl 3.19 -1.22 0.31; Cl -1.22 3.19 0.32; Si -0.49 -0.48 -3.88"}, "saddle of the hop in the easiest direction": {"energy_over_the_lowest_site_eV": 0.284, "nearest_neighbours_A": "1 Si at 2.25, 1 Si at 2.26, 2 Si at 2.61", "height_over_the_clean_slab's_outermost_atom_A": -1.49, "most_displaced_atom_of_the_slab": "Cl, by 1.07 Å, with its neighbours 1 Si at 2.05 Å", "adatom's_Hirshfeld_moment_muB": 0.0, "highest_filled_and_lowest_empty_level_at_the_sampled_k_points_from_the_vacuum_eV": {"r²SCAN+rVV10": [-5.93, -4.7], "HSE06+D3(BJ)": [-6.22, -4.59]}, "adatom's_rough_share_of_the_motion_along_the_path": 0.55, "atoms_around_the_adatom_A": "Pt 0.00 0.00 0.00; Si -2.22 0.26 -0.33; Si 0.26 -2.22 -0.33; Si -0.95 1.77 -1.67; Si 1.77 -0.95 -1.67; Si 0.89 2.63 -0.40; Si 2.64 0.89 -0.40; Si 0.41 0.41 -3.08; Cl 0.44 3.23 1.53; Cl 3.23 0.44 1.53; Cl -3.24 0.87 1.33; Cl 0.87 -3.24 1.33; Si -3.63 -1.04 -1.65; Si -1.04 -3.63 -1.65"}, "saddle of the hop in another direction": {"energy_over_the_lowest_site_eV": 1.005, "nearest_neighbours_A": "1 Si at 2.22, 1 Si at 2.25, 1 Si at 2.55", "height_over_the_clean_slab's_outermost_atom_A": -1.25, "most_displaced_atom_of_the_slab": "Cl, by 1.57 Å, with its neighbours 1 Si at 2.06 Å", "adatom's_Hirshfeld_moment_muB": 0.0, "highest_filled_and_lowest_empty_level_at_the_sampled_k_points_from_the_vacuum_eV": {"r²SCAN+rVV10": [-5.93, -4.69], "HSE06+D3(BJ)": [-6.21, -4.57]}, "adatom's_rough_share_of_the_motion_along_the_path": 0.84, "atoms_around_the_adatom_A": "Pt 0.00 0.00 0.00; Si -1.59 -1.54 -0.10; Si 1.00 -0.32 -1.99; Si 1.98 1.43 -0.73; Si 0.05 2.94 -0.63; Si -2.94 0.37 -0.59; Cl 2.67 0.93 1.18; Si -1.80 2.04 -1.84; Cl -1.94 -2.20 1.83; Si -0.49 0.83 -3.38; Cl -0.37 3.38 1.34; Cl -3.62 1.19 1.18; Si -1.94 -3.15 -1.80"}, "other site 1": {"energy_over_the_lowest_site_eV": 0.034, "nearest_neighbours_A": "1 Si at 2.30, 2 Si at 2.37", "height_over_the_clean_slab's_outermost_atom_A": -2.51, "most_displaced_atom_of_the_slab": "Si, by 0.18 Å", "adatom's_Bader_charge_e": -1.07, "adatom's_Hirshfeld_moment_muB": 0.0, "highest_filled_and_lowest_empty_level_at_the_sampled_k_points_from_the_vacuum_eV": {"r²SCAN+rVV10": [-6.08, -4.77]}, "atoms_around_the_adatom_A": "Pt 0.00 0.00 0.00; Si -0.71 -0.72 -2.06; Si -2.19 0.66 -0.60; Si 0.67 -2.20 -0.60; Si -1.17 2.46 0.64; Si 2.48 -1.18 0.64; Si 2.01 1.99 -1.90; Cl -0.70 2.13 2.63; Cl 2.14 -0.72 2.63; Si 0.68 0.67 -3.36; Si 0.60 3.41 -0.62; Si 3.42 0.59 -0.62; Si -3.98 -0.21 0.62; Si -0.20 -3.99 0.62"}, "other site 2": {"energy_over_the_lowest_site_eV": 0.049, "nearest_neighbours_A": "1 Si at 2.28, 1 Si at 2.29, 1 Si at 2.42", "height_over_the_clean_slab's_outermost_atom_A": -2.38, "most_displaced_atom_of_the_slab": "Cl, by 0.67 Å", "adatom's_Bader_charge_e": -1.21, "adatom's_Hirshfeld_moment_muB": 0.0, "highest_filled_and_lowest_empty_level_at_the_sampled_k_points_from_the_vacuum_eV": {"r²SCAN+rVV10": [-5.89, -4.66]}, "atoms_around_the_adatom_A": "Pt 0.00 0.00 0.00; Si 0.37 0.53 -2.19; Si 1.99 -1.05 -0.44; Si -0.95 2.04 -0.90; Cl -1.72 0.21 2.07; Si -2.67 0.96 0.31; Si 1.07 -2.93 0.62; Si -0.91 -0.92 -3.50; Si -2.18 -2.27 -2.03; Si -0.04 3.74 0.42; Cl 0.61 -2.64 2.61; Si -0.76 -3.67 -0.71; Si -3.63 -0.85 -0.82; Si 3.84 -0.09 0.59; Cl 0.44 3.13 2.33"}, "rearranged structure": {"energy_over_the_lowest_site_eV": -0.382, "place": "beneath the surface", "nearest_neighbours_A": "2 Si at 2.36, 1 Si at 2.37, 2 Si at 2.47, 1 Si at 2.68", "height_over_the_clean_slab's_outermost_atom_A": -3.3, "most_displaced_atom_of_the_slab": "Cl, by 0.32 Å", "adatom's_Bader_charge_e": -1.31, "adatom's_Hirshfeld_moment_muB": 0.0, "highest_filled_and_lowest_empty_level_at_the_sampled_k_points_from_the_vacuum_eV": {"r²SCAN+rVV10": [-5.8, -4.77]}, "atoms_around_the_adatom_A": "Pt 0.00 0.00 0.00; Si -0.61 -2.27 0.19; Si 2.27 0.61 0.19; Si 1.29 -1.29 1.51; Si -2.08 -0.74 -1.12; Si 0.74 2.08 -1.11; Si -0.65 0.65 -2.51; Si -3.46 0.70 0.14; Si -0.70 3.46 0.14; Cl 0.90 -0.90 3.49; Si -2.48 2.48 1.34; Si 0.71 -3.46 -1.32; Si 3.46 -0.71 -1.32; Si 2.06 -2.06 -2.62; Si 0.69 -0.69 -3.93"}}, "in_the_other_searches": {"rev-vdW-DF2": {"lowest site": {"nearest_neighbours_A": "2 Si at 2.26", "size_of_the_adatom's_moment_muB": 0.0}, "saddle of the easiest hop": {"nearest_neighbours_A": "4 Si at 2.43, 2 Si at 2.48, 1 Si at 2.54", "size_of_the_adatom's_moment_muB": 0.0}}, "PBEsol": {"lowest site": {"nearest_neighbours_A": "1 Si at 2.35, 2 Si at 2.44, 2 Si at 2.69", "size_of_the_adatom's_moment_muB": 0.0}, "saddle of the easiest hop": {"nearest_neighbours_A": "1 Si at 2.23, 1 Si at 2.27, 1 Si at 2.55", "size_of_the_adatom's_moment_muB": 0.0}}}, "clean_surface": {"band_edges_on_a_Γ_centred_2x2_mesh_from_the_vacuum_eV": {"r²SCAN+rVV10": [-6.15, -4.9], "HSE06+D3(BJ)": [-6.49, -4.8]}, "the_same_at_the_k_points_of_the_adatom's_runs,_which_can_miss_the_edges": {"r²SCAN+rVV10": [-6.22, -4.71], "HSE06+D3(BJ)": [-6.55, -4.6]}}, "free_atom": {"moment_muB": {"r²SCAN+rVV10": 2.0, "rev-vdW-DF2": 2.0, "PBEsol": 2.0, "HSE06+D3(BJ)": 2.0}, "has_fractional_occupations_in": ["rev-vdW-DF2", "PBEsol"]}, "notes_on_the_results": {"doubts": ["The search met a structure in which the atom has gone beneath the surface, or displaced or reacted with its atoms, and which is 0.38 eV lower in r²SCAN+rVV10, 0.23 eV lower in rev-vdW-DF2 and 0.43 eV lower in PBEsol. So any barriers are those of a metastable adatom, and the barrier to that structure, which wasn't calculated, may be lower.", "In r²SCAN+rVV10 and PBEsol a path between sites that is lower than the hop leads down into a rearranged structure, on the corrected potential. It wasn't counted as a hop, so the atom may well sink or react before it hops, and no rates are given.", "At the other site 2 an atom far from the adatom has moved by 0.4 Å, so its energy probably depends on the cell's size."]}, "run_times": ["r²SCAN+rVV10 relaxation of a clean slab (80 atoms): 61 s on 16 vCPUs (AMD EPYC).", "search for sites and paths on the learned potential PET-MAD-S v1.6.0 (81 atoms): 778 s on 8 vCPUs (AMD EPYC).", "r²SCAN+rVV10 single points that steer the search in the DFT code, 27 runs (81 atoms): 51 to 358 s each on 16 vCPUs (AMD EPYC, AMD EPYC 9755, Intel Xeon).", "search for sites and paths on the learned potential PET-MAD-S v1.6.0, corrected to the DFT points so far, 10 runs (81 atoms): 550 to 1,637 s each on 16 vCPUs (AMD EPYC, Intel Xeon).", "search for sites and paths on the learned potential PET-MAD-S v1.6.0, corrected to the DFT points so far, 8 runs (81 atoms): 280 to 2,639 s each on 8 vCPUs (AMD EPYC).", "r²SCAN+rVV10 points that settle a minimum, and its search for lower states, in the DFT code, 10 runs (81 atoms): 186 to 857 s each on 16 vCPUs (AMD EPYC, Intel Xeon).", "r²SCAN+rVV10 points that settle a saddle, and its search for lower states, in the DFT code, 7 runs (81 atoms): 205 to 579 s each on 16 vCPUs (AMD EPYC, Intel Xeon).", "search for sites between the caps, on the learned potential PET-MAD-S v1.6.0 (81 atoms): 92 s on 16 vCPUs (AMD EPYC).", "search for sites between the caps, on the learned potential PET-OMat-S v1.0.0 (81 atoms): 80 s on 16 vCPUs (AMD EPYC).", "r²SCAN+rVV10 single point of a clean slab, with the search for lower states, in the DFT code (80 atoms): 138 s on 16 vCPUs (Intel Xeon).", "r²SCAN+rVV10 states of a free atom in the DFT code (1 atoms): 323 s on 8 vCPUs (AMD EPYC).", "r²SCAN+rVV10 single point of a clean slab, for its band edges, in the DFT code (80 atoms): 9 s on one H200.", "r²SCAN+rVV10 single points for the adatom's vibrations in the DFT code, 3 runs (81 atoms): 100 to 197 s each on 16 vCPUs (AMD EPYC, Intel Xeon).", "rev-vdW-DF2 relaxation of a clean slab, 2 runs (80 atoms): 29 to 65 s each on 16 vCPUs (AMD EPYC).", "rev-vdW-DF2 single point of a clean slab, with the search for lower states, in the DFT code (80 atoms): 61 s on 16 vCPUs (AMD EPYC).", "rev-vdW-DF2 states of a free atom in the DFT code (1 atoms): 52 s on 8 vCPUs (AMD EPYC).", "rev-vdW-DF2 points that settle a saddle, and its search for lower states, in the DFT code, 5 runs (81 atoms): 217 to 386 s each on 16 vCPUs (AMD EPYC, Intel Xeon).", "rev-vdW-DF2 points that settle a minimum, and its search for lower states, in the DFT code, 5 runs (81 atoms): 137 to 341 s each on 16 vCPUs (AMD EPYC, Intel Xeon).", "rev-vdW-DF2 single points that steer the search in the DFT code, 8 runs (81 atoms): 77 to 281 s each on 16 vCPUs (AMD EPYC, AMD EPYC 9755, Intel Xeon).", "PBEsol relaxation of a clean slab, 2 runs (80 atoms): 17 to 48 s each on 16 vCPUs (AMD EPYC).", "PBEsol single point of a clean slab, with the search for lower states, in the DFT code (80 atoms): 51 s on 16 vCPUs (AMD EPYC).", "PBEsol states of a free atom in the DFT code (1 atoms): 22 s on 8 vCPUs (AMD EPYC).", "PBEsol points that settle a saddle, and its search for lower states, in the DFT code, 4 runs (81 atoms): 129 to 284 s each on 16 vCPUs (AMD EPYC, Intel Xeon).", "PBEsol points that settle a minimum, and its search for lower states, in the DFT code, 5 runs (81 atoms): 83 to 479 s each on 16 vCPUs (AMD EPYC, Intel Xeon).", "PBEsol single points that steer the search in the DFT code, 9 runs (81 atoms): 55 to 327 s each on 16 vCPUs (AMD EPYC, AMD EPYC 9755, Intel Xeon, Intel Xeon 6975P-C).", "HSE06+D3(BJ) single point of a clean slab, with the search for lower states, in the DFT code (80 atoms): 27 s on one H200.", "HSE06+D3(BJ) states of a free atom in the DFT code (1 atoms): 70 s on 8 vCPUs (AMD EPYC).", "HSE06+D3(BJ) single point of a clean slab, for its band edges, in the DFT code (80 atoms): 8 s on one H200.", "HSE06+D3(BJ) single points, with the search for lower states, in the DFT code (81 atoms): 67 s on one H100."]}